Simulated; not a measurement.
{"formula": "Cs3Rb2AgCl6", "space_group": "C2/m", "property": "orbital make-up of the electronic states", "method": {"name": "r²SCAN+rVV10, with Löwdin's projections of the states", "program": "our DFT code", "known_error": "In our tests on 61 crystals, our DFT code and VASP agreed within 0.05 eV on a centre and 1 point on a share nine times in ten, but another choice of orbitals often changes a share by 10 to 60% of itself, and typically moves a centre by 0.1 eV, or by 0.3 for an early metal's d and 0.7 for a metal's p."}, "notes": ["Our DFT code projects the states on free atoms' orbitals, made orthogonal by Löwdin's method, and our own script averages over energy, so counts and shares are approximate.", "A shell's centre is the mean energy of the middle 80% of its filled states, over all its element's atoms, and its marks are the means around their 10% and 90% points. Its count includes its share of the bonds, so a formally empty shell has one too.", "Energies are from the valence-band top, and states are counted down to −12 eV, or −17 for Cs 5p, Rb 4p and Cl 3p. A shell may have gaps between its marks, so its centre is a mean and needn't be a level. Weight in a distant band can pull a mark far out, and the centre too.", "The shares of the highest filled and the lowest empty state are means over any states that are degenerate with them. Those within 0.3 eV can differ, since a flatter band nearby can outweigh that state.", "The empty d shell of Cs isn't projected on, so the other atoms' shares take in part of that weight.", "These states are calculated without spin–orbit coupling, which would split Cs 5p and Rb 4p.", "The remaining notes are on the crystal's structure and ground state.", "r²SCAN+rVV10 puts Cu's and Ag's filled d levels too high, so such a compound's gap is typically 1 to 2 eV too narrow, and can close."], "caution": "Some of these results are doubtful; see the notes after them.", "values": {"filled_shells": {"Cs 5p": {"electrons_per_atom": 6.0, "centre_eV": -7.25, "lower_mark_eV": -7.5, "upper_mark_eV": -7.0}, "Rb 4p": {"electrons_per_atom": 6.0, "centre_eV": -9.38, "lower_mark_eV": -9.5, "upper_mark_eV": -9.3}, "Ag 4d": {"electrons_per_atom": 10.0, "centre_eV": -1.23, "lower_mark_eV": -2.4, "upper_mark_eV": -0.1}, "Cl 3p": {"electrons_per_atom": 5.8, "centre_eV": -1.7, "lower_mark_eV": -2.4, "upper_mark_eV": -1.0}}, "shares_within_0.3_eV_of_the_valence_band_top_percent": {"Ag 4d": 53, "Cl 3p": 44, "the rest": 3}, "shares_within_0.3_eV_of_the_conduction_band_bottom_percent": {"Cl 3p": 4, "the rest": 96}, "shares_of_the_highest_filled_state_percent": {"Ag 4d": 53, "Cl 3p": 45, "the rest": 2}, "shares_of_the_lowest_empty_state_percent": {"Cl 3p": 2, "the rest": 98}}, "structure": {"cell": {"a": 7.991, "b": 13.648, "c": 8.069, "beta": 109.34}, "sites": [["Cs", "2a", 0, 0, 0], ["Cs", "4g", 0, 0.3234, 0], ["Rb", "4h", 0, 0.1636, 0.5], ["Ag", "2d", 0, 0.5, 0.5], ["Cl", "4i", 0.2678, 0, 0.7314], ["Cl", "8j", 0.2828, 0.1492, 0.291]], "relaxed_in": "r²SCAN+rVV10", "starting_structure": "a calculated one from the Alexandria database"}, "ground_state": {"method": "r²SCAN+rVV10", "program": "our DFT code", "energy_above_hull_meV_per_atom": 73, "magnetic_order": "none"}, "notes_on_the_results": {"notes": ["The highest energy at which Cs 5p holds most of the states is −7.01 eV, and the next band begins 4.20 eV above that. The highest energy at which Rb 4p holds most of the states is −9.26 eV, and the next band begins 1.65 eV above that.", "The rest of the states lies in shells that aren't named, such as most elements' outer s, or in no orbital, as between the atoms. At the conduction-band bottom it is so large that the named shells are a poor description. Most metals' empty p shells aren't projected on, so their neighbours' counts and shares take in part of that weight.", "The remaining notes are on the crystal's structure and ground state.", "The crystal's relaxation moved far from the starting structure."]}, "run_times": {"this_property": ["Our DFT code, r²SCAN+rVV10 single point with density of states (12 atoms, 4×4×4 k-mesh, 648-point k-mesh for the density of states): 49 s on 16 vCPUs (Intel Xeon)."]}}